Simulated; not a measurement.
{"formula": "Zr3C2", "space_group": "C2/m", "property": "optical response and colour of a metal", "method": {"name": "r²SCAN", "program": "dft", "known_error": "In our tests on 21 metals, its reflectance near 633 nm missed the measured one by 4 percentage points in the median, but by 19 to 28 in copper, TiN and AuAl₂, and in an earlier test by 38 in VN."}, "notes": ["The spectrum is that of independent particles, without local fields or spin–orbit coupling. The free electrons' damping isn't calculated, but taken as 0.1 eV. The transitions between bands are smeared by 0.1 eV, and their lifetimes, which would smooth peaks and dips, are left out.", "A reflectance is a flat surface's at normal incidence, and the colour is that of its mirror reflection in daylight. They and ε are means over polarisations. The film is free-standing and has that mean ε, and the sunlight is AM1.5G. The sphere is far smaller than the wavelength, and a value for a range is a mean over photon energy.", "The lowest plasmon is taken as the first energy at which ε₁ rises through zero with an ε₂ under 2, or under 5 if that zero is sharp. The strongest peak of energy loss can lie far higher. Over 8 eV ε₁ often grazes zero, so the plasmon can be many eV wide, and another zero could have counted. Its energy hasn't been tested against measurement."], "structure": {"cell": {"a": 5.784, "b": 9.998, "c": 5.787, "beta": 109.79}, "sites": [["Zr", "4i", 0.2645, 0, 0.7564], ["Zr", "8j", 0.2472, 0.3399, 0.7661], ["C", "2a", 0, 0, 0], ["C", "2d", 0, 0.5, 0.5], ["C", "4g", 0, 0.3343, 0]], "relaxed_in": "r²SCAN", "starting_structure": "a calculated one from the Open Quantum Materials Database"}, "values": {"unscreened_plasma_energy_of_free_electrons_eV": 3.49, "least_unscreened_plasma_energy_over_polarisations_eV": 2.91, "polarisation_of_plasmon_and_onset": "in the direction in which the crystal conducts best", "lowest_plasmon_eV": 16.85, "interband_onset_eV": null, "reflectance_percent": {"450 nm": 37, "550 nm": 44, "633 nm": 44, "650 nm": 45}, "permittivity_at_633_nm": {"ε1": 3.7, "ε2": 14}, "interband_ε2": {"0.5 eV": 19, "0.75 eV": 20, "1 eV": 22, "1.25 eV": 20, "1.5 eV": 17, "2 eV": 14, "3 eV": 9.3, "5 eV": 9.2}, "colour_CIELAB": {"L*": 72, "a*": -2, "b*": 7, "C*": 7}, "sunlight_absorbed_by_an_opaque_piece_percent": 53, "daylight_through_a_10_nm_film_percent": 33, "width_of_hyperbolic_range_eV": 0.0, "absorption_of_a_small_sphere_in_water_um2_per_um3": {"400 to 700 nm": 16, "700 to 1350 nm": 6.7}, "mean_interband_ε2_from_800_to_2500_nm": 20}, "ground_state": {"method": "r²SCAN", "program": "dft", "energy_above_hull_meV_per_atom": 0, "magnetic_order": "none"}, "notes_on_the_results": {"notes": ["The free electrons' plasma energy is 3.49 eV (3.8 at 9° from a, 3.7 along b and 2.9 nearly perpendicular to the ab plane). The plasmon is given for light polarised in the direction in which the crystal conducts best. That polarisation's ε₁ first rises through zero at 0.71 eV, but with an ε₂ of 20 that is too damped to count as a plasmon. The lowest zero that is sharp, or has little loss, is the plasmon at 16.85 eV.", "Up to 8 eV, the mean ε₂ of the transitions between bands has a local peak of 23 at 1.0 eV. For light polarised in the direction in which the crystal conducts best, the ε₂ of the transitions between bands is already over 1 at 0.3 eV, the lowest energy that is looked at, so no onset is given. A clear window, in which it stays under 1 just above the plasmon, is looked for only where the plasmon lies under 5 eV.", "At 633 nm, depending on the polarisation, the reflectance runs from 42 to 48%, a contrast of 6 points.", "The absorption of a small sphere of it in water has no strong, clear peak between 0.5 and 5 eV, but rises to 40 μm² per μm³ by 5 eV. The sphere's plasmon needs ε₁ near −3.5 and a small ε₂.", "From 0.58 eV to 1.11 eV, ε₁ is negative for one polarisation and positive for another, and that is the widest of several such stretches. But to count as hyperbolic it has to be larger in size than ε₂ in both, and no such range is 0.05 eV wide. Within that stretch it comes nearest at 0.68 eV, where ε is −11 + 26i along b and 8.6 + 22i at 47° from c."]}, "run_times": {"this_property": ["r²SCAN single point with independent-particle optics (10 atoms, 448 k-points, 78 empty bands): 4.3 min on 16 vCPUs (AMD EPYC)."]}}